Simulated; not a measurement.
{"formula": "La3AuC", "space_group": "C2/m", "property": "Bader charges", "method": {"name": "r²SCAN, with Bader's analysis of the density", "program": "our DFT code", "known_error": "In our tests on over 100 crystals, our DFT code's and VASP's mean charges of an element differed by 0.01 e in the median, and by about 0.3 e at most, in perchlorates, where our DFT code's match a calculation with all the electrons."}, "notes": ["Sites are numbered by element in the order of the structure's list, and are given only where an element's atoms differ by 0.05 e or more.", "A Bader charge is not an oxidation state: in a salt it's usually smaller, and in an alloy it also counts how the atoms share the space.", "Our own script averages the atoms' charges, and gives any maximum of the density on a bond between two like atoms of a non-metal or metalloid to those atoms.", "Electrons between the atoms, as in an electride, count as an atom's unless the density has a maximum there.", "The values leave out spin–orbit coupling.", "The remaining notes are on the crystal's structure and ground state.", "r²SCAN can give a metal moments that are too large, or that the real one lacks, and can choose the wrong order."], "caution": "The crystal's structure or ground state is in some doubt; see the notes after the results.", "values": {"mean_charges_e": {"La": 1.15, "Au": -1.47, "C": -1.98}, "charges_of_unlike_sites_e": {"La1": 1.01, "La2": 1.18, "La3": 1.26}, "mean_basin_volumes_Å3": {"La": 27.9, "Au": 33.5, "C": 18.8}}, "structure": {"cell": {"a": 13.789, "b": 3.876, "c": 10.598, "beta": 106.08}, "sites": [["La", "4i", 0.1271, 0, 0.1991], ["La", "4i", 0.1587, 0, 0.5993], ["La", "4i", 0.3563, 0, 0.1031], ["Au", "4i", 0.4624, 0, 0.6211], ["C", "4i", 0.2539, 0, 0.8483]], "relaxed_in": "r²SCAN", "starting_structure": "a calculated one from the Alexandria database"}, "ground_state": {"method": "r²SCAN", "program": "our DFT code", "energy_above_hull_meV_per_atom": 47, "magnetic_order": "ferromagnetic", "kind_of_order_is_decided_in_this_method": false}, "notes_on_the_results": {"notes": ["The remaining notes are on the crystal's structure and ground state.", "The magnetic order is undecided, since a rougher run with opposed spins, which are slight within the atomic spheres, ended near or below parallel spins and wasn't followed up."]}, "run_times": {"this_property": ["Our DFT code, r²SCAN single point with Bader charges (10 atoms, 400 k-points, spin-polarised): 1.9 min on 16 vCPUs (Intel Xeon)."]}}